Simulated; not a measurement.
{"formula": "Li2MnSnBr6", "space_group": "R3", "property": "refractive index and optical absorption", "method": {"name": "r²SCAN+U+rVV10 by independent particles, moved to HSE06's gap, without excitons, local fields, phonons or spin–orbit coupling", "program": "dft", "known_error": "We have no test on magnets, and in our tests on 54 other crystals with direct gaps over 1.2 eV, it missed the refractive index measured below the gap by 3% on average."}, "notes": ["In a magnet one shift for all transitions is crude, and those within an ion's own shell, which colour many such crystals, are missing.", "Spin–orbit coupling, which is left out, narrows the band gap by an estimated 0.12 eV, and may move the onsets by as much.", "The onsets share the error of HSE06's gap. We have no test on such magnets, and in our tests on 44 magnetic insulators of 3d metals HSE06 missed the measured gap by 0.7 eV on average.", "The remaining notes are on the crystal's structure and ground state.", "In our tests on five chlorides and bromides, the gap in r²SCAN with a U was up to 1.5 eV too narrow.", "With spin–orbit coupling a gap in r²SCAN+U+rVV10 is usually too narrow, so it needn't be nearer the real one than the gap without.", "r²SCAN+U+rVV10 can choose the wrong magnetic order, or give one to a crystal that really has none."], "caution": "Some of these results are doubtful; see the notes after them.", "values": {"refractive_index_at_long_wavelengths": 2.08, "electronic_permittivity": 4.34, "refractive_index_at_589_nm": 2.18, "refractive_index_at_589_nm_by_polarisation": {"across c": 2.18, "along c": 2.17}, "birefringence_at_long_wavelengths": 0.011, "birefringence_at_589_nm": 0.009, "abbe_number": 15, "onset_of_direct_absorption_at_1_per_μm_eV": 3.89, "onset_above_band_gap_eV": 0.15, "onset_of_direct_absorption_at_10_per_μm_eV": 3.97, "direct_absorption_at_589_nm_per_μm": 0, "efficiency_of_an_ideal_solar_cell_0.5_μm_thick_by_direct_absorption_percent": 0.1}, "structure": {"cell": {"a": 6.914, "c": 19.048}, "sites": [["Li", "3a", 0, 0, 0], ["Li", "3a", 0, 0, 0.4943], ["Mn", "3a", 0, 0, 0.6858], ["Sn", "3a", 0, 0, 0.191], ["Br", "9b", 0.0019, 0.3382, 0.7548], ["Br", "9b", 0.0139, 0.631, 0.2611]], "relaxed_in": "r²SCAN+U+rVV10 (U = 1.7 eV on Mn)", "starting_structure": "a calculated one from the Alexandria database"}, "ground_state": {"method": "r²SCAN+U+rVV10", "program": "dft", "energy_above_hull_meV_per_atom": 40, "magnetic_order": "antiferromagnetic"}, "notes_on_the_results": {"notes": ["Every transition is moved up by 0.53 eV, which makes the least direct gap 3.89 eV, as in HSE06. The band gap in HSE06 is 3.74 eV, and without phonons nothing is absorbed between the two.", "The transition across r²SCAN+U+rVV10's least direct gap is weak: its Kane energy 2|p|²/m is 0.51 eV, as a mean over polarisations (0.77 across c and 0.00 along c). The first transition at that point whose mean Kane energy is 1 eV or more lies 0.24 eV higher. But absorption is strong just above that gap, so the transition across the least direct gap doesn't describe the edge.", "Up to 11 eV, the mean ε₂, smoothed by 0.1 eV, has peaks of 5.5 at 4.3 eV, 5.6 at 5.9 eV and 4.9 at 9.5 eV.", "The order of its spins splits polarisations that the given structure makes alike, so the spread of the onsets is unsure, and the birefringence may owe something to that order."]}, "run_times": {"this_property": ["HSE06 single point with band energies (20 atoms, 12 k-points, bands at 11 k-points, spin-polarised): 2.2 min on 16 vCPUs (Intel Xeon).", "r²SCAN+U+rVV10 single point with independent-particle optics (20 atoms, 100 k-points, 182 bands, k·p interpolation between the k-points, spin-polarised): 4.1 min on 16 vCPUs (Intel Xeon).", "r²SCAN+U+rVV10 single point with independent-particle optics (20 atoms, 100 k-points, 1 k-point for the optics, 51 empty bands, spin-polarised): 2.6 min on 16 vCPUs (Intel Xeon).", "Together these used 2.4 vCPU-hours."]}}